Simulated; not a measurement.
{"material": "amorphous Zr₆₄Lu₁₈La₁₃Hf₅ oxide", "family": "amorphous high-κ oxides", "design": {"base": "Zr", "second": "Lu", "second_percent": 18, "third": "Hf", "third_percent": 5, "fourth": "La", "fourth_percent": 13, "nitrogen": 0}, "nominal_atomic_percent": {"Hf": 1.76, "La": 4.57, "Lu": 6.33, "O": 64.85, "Zr": 22.5}, "method": "One cell of this glass, which learned potentials quenched from the melt and DFT then relaxed. One cell's values scatter about the glass's. Springs kept the hot anions from pairing. So fast a quench leaves more disorder than a real glass has, and the composition may really crystallise or unmix. VASP then calculated the cells in r²SCAN+rVV10 at one k-point, without spin. A cell counts as relaxed if no force is over 0.15 eV/Å. A learned potential proposes how the ions follow a strain or a field, and directions in which it slides are pinned. That can leave one cell's modulus a fifth too high. The moduli are Voigt's averages, an upper bound. Neighbours are counted within 1.32 times the cation's usual distance to its three nearest anions, and their means are over the cations. The mean bond length averages each kind of bond's median. The formation energy is from the elements' crystals and molecules, whose runs had their own cutoff and k-meshes, with no correction. The electrons' responses are plain r²SCAN's. The spectrum is of independent electrons on a finer mesh, with the empty bands raised by HSE06's shift. Tauc's line is fitted where α is 30,000 to 200,000 per cm, and no gap is given where it ends well below the cells' lowest transitions. The index is at 633 nm, from ε∞ in a finite field, with that spectrum's dispersion.", "check_against_measurements": {"summary": "Against measurements on dense films and bulk glasses of oxides and oxynitrides, this method's mean error, and its root-mean-square error in a change, were: density 1% low and 5% (45 cases); Young's modulus 18% low and 21% (29 cases); index 1% high and 3% (34 cases); dielectric constant κ 3% low and 37% (76 cases); Tauc gap 13% low and 23% (31 cases, and 1 with no value). Over amorphous materials of all sorts, they were 1% high and 2% for 50 bond lengths, and 1% high and 13% for 53 coordination numbers. No formation energy or thermal conductivity was compared.", "properties": {"density": {"bar": "met", "least_change_taken_as_resolved": "12%"}, "Young's modulus": {"bar": "missed, with an error in a change of 21% (23% among films), against a bar of 11% and 64% for predicting no change", "least_change_taken_as_resolved": "26%"}, "refractive index": {"bar": "missed, with an error in a change of 4.1% among films, against a bar of 3.5% and 19% for predicting no change", "least_change_taken_as_resolved": "7%"}, "dielectric constant κ": {"bar": "missed, with an error in a change of 37% (45% among films), against a bar of 15% and 90% for predicting no change", "least_change_taken_as_resolved": "57%"}, "Tauc gap": {"bar": "missed, with an error in a change of 23%, against a bar of 9% and 39% for predicting no change", "least_change_taken_as_resolved": "26%"}, "mean bond length": {"bar": "missed, with an error in a change of 2.7% among films, against a bar of 2% and 22% for predicting no change", "least_change_taken_as_resolved": "4%"}, "mean coordination number": {"bar": "missed, with an error in a change of 13% (15% among films), against a bar of 10% and 69% for predicting no change", "least_change_taken_as_resolved": "17%"}}}, "known_limit": "In the comparison with measurements, five of nine films with much La or Zr had a calculated κ of 1.6 to 1.8 times the measured one, though two of LaLuO₃ had a third too little. So a rise in κ that comes from adding either may not be real.", "atoms_in_the_cell": {"Hf": 2, "La": 5, "Lu": 5, "O": 63, "Zr": 22}, "density_g_per_cm3": 6.328, "youngs_modulus_gpa": 131.147, "mean_coordination": 6.471, "mean_bond_length_angstrom": 2.209, "formation_energy_ev_per_atom": -3.706, "bulk_modulus_gpa": 116.267, "shear_modulus_gpa": 49.98, "failures": [], "structure_from_the_learned_potential": {"cubic_cell_side_angstrom": 10.938, "positions_angstrom": {"Hf": [[4.536, 7.297, 6.414], [6.292, 9.909, 2.419]], "La": [[9.579, 1.056, 7.941], [1.725, 2.142, 5.779], [5.575, 1.374, 5.436], [1.64, 6.785, 4.175], [3.105, 0.118, 8.778]], "Lu": [[6.668, 3.601, 2.342], [9.134, 3.314, 10.799], [8.877, 7.981, 8.716], [8.22, 6.872, 2.265], [2.676, 6.738, 9.815]], "O": [[7.352, 9.006, 9.898], [0.294, 2.956, 1.946], [9.893, 9.953, 9.447], [6.371, 5.654, 2.353], [4.458, 8.892, 2.873], [7.23, 6.403, 9.324], [5.483, 3.91, 8.791], [10.797, 8.051, 5.187], [10.648, 0.465, 3.12], [0.13, 5.316, 5.433], [3.138, 5.629, 6.047], [10.672, 7.216, 7.622], [8.197, 7.875, 4.179], [8.343, 9.514, 2.136], [0.34, 3.077, 7.599], [4.396, 3.225, 1.822], [4.294, 6.787, 0.293], [5.726, 9.035, 6.603], [8.742, 5.387, 3.923], [2.528, 3.497, 3.996], [0.853, 10.784, 7.11], [1.489, 9.12, 3.458], [3.382, 5.578, 2.788], [10.882, 2.055, 10.064], [2.736, 8.281, 6.083], [8.5, 2.724, 3.088], [5.634, 5.292, 6.564], [9.924, 7.504, 10.556], [4.597, 1.192, 10.3], [6.981, 2.997, 0.339], [9.271, 1.276, 0.751], [2.842, 2.612, 8.467], [10.318, 7.427, 2.374], [1.484, 7.578, 0.441], [4.877, 6.757, 4.482], [8.225, 9.848, 7.436], [9.221, 4.996, 1.314], [3.953, 3.124, 6.134], [6.583, 0.101, 0.892], [10.505, 2.585, 4.841], [10.573, 4.784, 9.723], [9.365, 10.19, 4.934], [7.636, 0.667, 9.387], [2.015, 5.13, 8.468], [0.744, 5.282, 2.618], [5.421, 0.886, 7.832], [8.026, 3.286, 8.833], [4.84, 0.502, 2.89], [7.929, 7.354, 6.738], [1.828, 4.984, 0.175], [6.814, 10.545, 4.284], [3.275, 0.37, 5.29], [6.381, 8.024, 1.279], [2.272, 2.418, 0.46], [2.337, 0.634, 2.254], [8.968, 5.023, 6.996], [1.71, 10.82, 10.59], [4.405, 6.672, 8.429], [8.077, 1.474, 6.071], [1.828, 8.61, 8.795], [10.601, 9.983, 1.109], [4.829, 9.241, 9.33], [5.795, 3.346, 4.261]], "Zr": [[10.159, 4.036, 3.423], [3.094, 10.3, 3.598], [3.842, 4.397, 7.682], [4.845, 6.922, 2.309], [10.919, 5.034, 7.589], [6.419, 10.172, 8.385], [0.557, 9.122, 10.454], [7.649, 9.192, 5.593], [5.785, 7.637, 10.154], [0.971, 8.802, 6.899], [10.31, 9.338, 3.245], [2.26, 3.928, 1.983], [0.469, 1.044, 1.139], [7.152, 4.982, 7.92], [4.278, 4.593, 4.594], [9.309, 6.551, 5.474], [4.019, 1.41, 1.238], [8.528, 10.476, 0.259], [6.279, 2.214, 9.618], [10.93, 6.117, 0.709], [1.406, 3.369, 9.714], [9.097, 1.232, 4.342]]}}, "structure_relaxed_by_dft": {"cubic_cell_side_angstrom": 10.904, "positions_angstrom": {"Hf": [[4.534, 7.312, 6.367], [6.286, 9.889, 2.404]], "La": [[9.55, 1.065, 7.889], [1.696, 2.125, 5.765], [5.535, 1.347, 5.416], [1.638, 6.721, 4.166], [3.087, 0.117, 8.721]], "Lu": [[6.657, 3.611, 2.334], [9.089, 3.299, 10.765], [8.854, 7.948, 8.688], [8.198, 6.881, 2.216], [2.666, 6.713, 9.752]], "O": [[7.313, 8.984, 9.868], [0.3, 2.925, 1.988], [9.865, 9.918, 9.427], [6.342, 5.662, 2.371], [4.45, 8.878, 2.867], [7.219, 6.387, 9.281], [5.449, 3.931, 8.773], [10.782, 7.998, 5.164], [10.55, 0.443, 3.112], [0.109, 5.246, 5.4], [3.137, 5.654, 6.018], [10.634, 7.179, 7.569], [8.262, 7.924, 4.144], [8.319, 9.444, 2.084], [0.33, 3.052, 7.6], [4.383, 3.189, 1.859], [4.275, 6.764, 0.273], [5.713, 9.105, 6.5], [8.701, 5.382, 3.906], [2.489, 3.517, 4.006], [0.874, 10.787, 7.12], [1.471, 9.079, 3.457], [3.371, 5.561, 2.776], [10.852, 2.025, 10.051], [2.755, 8.314, 6.035], [8.479, 2.719, 3.074], [5.609, 5.263, 6.499], [9.892, 7.481, 10.536], [4.569, 1.199, 10.274], [6.941, 2.986, 0.33], [9.228, 1.268, 0.77], [2.839, 2.593, 8.432], [10.315, 7.392, 2.356], [1.496, 7.547, 0.44], [4.876, 6.766, 4.461], [8.216, 9.801, 7.441], [9.171, 4.989, 1.296], [3.936, 3.118, 6.097], [6.522, 0.1, 0.876], [10.407, 2.524, 4.885], [10.538, 4.762, 9.695], [9.445, 10.169, 5.051], [7.612, 0.668, 9.367], [1.996, 5.107, 8.414], [0.726, 5.25, 2.607], [5.403, 0.913, 7.816], [7.991, 3.268, 8.781], [4.827, 0.486, 2.955], [7.87, 7.355, 6.685], [1.834, 4.951, 0.166], [6.99, 10.635, 4.181], [3.24, 0.357, 5.343], [6.346, 8.008, 1.261], [2.275, 2.384, 0.472], [2.319, 0.635, 2.313], [8.923, 5.021, 6.97], [1.753, 10.762, 10.586], [4.419, 6.655, 8.374], [7.982, 1.414, 6.083], [1.806, 8.573, 8.739], [10.574, 9.942, 1.114], [4.8, 9.208, 9.245], [5.804, 3.325, 4.266]], "Zr": [[10.123, 3.996, 3.471], [3.079, 10.244, 3.643], [3.827, 4.387, 7.637], [4.811, 6.919, 2.288], [10.865, 5.011, 7.581], [6.402, 10.158, 8.347], [0.572, 9.095, 10.436], [7.673, 9.219, 5.576], [5.761, 7.609, 10.099], [0.964, 8.805, 6.847], [10.275, 9.273, 3.261], [2.256, 3.897, 1.987], [0.469, 1.032, 1.157], [7.108, 4.965, 7.877], [4.293, 4.583, 4.573], [9.275, 6.528, 5.448], [4.008, 1.368, 1.263], [8.516, 10.437, 0.236], [6.229, 2.21, 9.57], [0.004, 6.084, 0.715], [1.405, 3.337, 9.68], [8.988, 1.175, 4.317]]}}, "run_times": ["melt and quench on the learned potential PET-MAD-S 1.6 (with VASP's single points, to correct its pressure), 6 runs (97 to 102 atoms): 3,877 to 8,002 s each on 4 vCPUs (AMD EPYC, Intel Xeon).", "r²SCAN+rVV10 relaxation in VASP, 6 runs (97 to 102 atoms): 1,067 to 8,868 s each on 16 vCPUs (AMD EPYC, Intel Xeon).", "r²SCAN response to a field in VASP, 4 runs (97 to 102 atoms): 2,878 to 5,577 s each on 16 vCPUs (AMD EPYC).", "r²SCAN+rVV10 force constants in VASP, 4 runs (97 to 102 atoms): 886 to 1,566 s each on 16 vCPUs (AMD EPYC, Intel Xeon).", "r²SCAN+rVV10 elastic constants in VASP, 6 runs (97 to 102 atoms): 1,548 to 3,014 s each on 16 vCPUs (AMD EPYC).", "HSE06 levels in VASP, 4 runs (97 to 102 atoms): 447 to 1,025 s each on 16 vCPUs (AMD EPYC, Intel Xeon).", "r²SCAN optical spectrum in VASP, 4 runs (97 to 102 atoms): 822 to 1,597 s each on 16 vCPUs (AMD EPYC, Intel Xeon)."]}